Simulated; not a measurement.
{"formula": "Y3PtN", "space_group": "Cmcm", "property": "electric field gradients and quadrupole couplings", "method": {"name": "r²SCAN", "program": "dft", "known_error": "These runs use the DFT code's usual PAW data, as the ground state did."}, "notes": ["The gradients are for atoms at rest. Vzz is the tensor's principal value of largest size. A coupling is the size of eQVzz/h, for the isotope's tabulated quadrupole moment Q (Stone, IAEA, INDC(NDS)-0833, 2021). A site's number counts its element's sites in the structure's order.", "Spin–orbit coupling is left out, which can move the gradients at and beside Pt. In our tests it moved some heavy elements' by next to nothing, and Bi's in Bi₂Se₃ by over half.", "The gradients are those of the magnetic state, whose order, uneven filling of the orbitals or slight distortion can give a site a gradient or an asymmetry that the structure's symmetry forbids. Where it makes a site's atoms differ, the largest is given. An NQR line leaves out the hyperfine field of that order, which would split it.", "The remaining notes are on the crystal's structure and ground state.", "r²SCAN can give a metal moments that are too large, or that the real one lacks, and can choose the wrong order."], "caution": "Some of these results are doubtful; see the notes after them.", "structure": {"cell": {"a": 3.626, "b": 12.434, "c": 9.211}, "sites": [["Y", "4c", 0, 0.0616, 0.25], ["Y", "8f", 0, 0.3712, 0.0605], ["Pt", "4c", 0, 0.7451, 0.25], ["N", "4a", 0, 0, 0]], "relaxed_in": "r²SCAN", "starting_structure": "a calculated one from the Alexandria database"}, "values": {"sites": {"Y1": {"Vzz_1e21_V_per_m2": -9.35, "asymmetry": 0.18}, "Y2": {"Vzz_1e21_V_per_m2": 8.19, "asymmetry": 0.09}, "Pt": {"Vzz_1e21_V_per_m2": null}, "N": {"Vzz_1e21_V_per_m2": 0.94, "asymmetry": 0.54, "Vzz_axis": "along a", "isotope": "14N", "quadrupole_coupling_size_MHz": 0.466, "highest_NQR_line_MHz": 0.413}}}, "ground_state": {"method": "r²SCAN", "program": "dft", "energy_above_hull_meV_per_atom": 94, "magnetic_order": "ferromagnetic", "kind_of_order_is_decided_in_this_method": false}, "notes_on_the_results": {"notes": ["In 10²¹ V/m², Vzz comes out as +19.6 (asymmetry 0.72) at Pt. That isn't given as a value, since it's what is left of large parts that cancel, on which our codes have disagreed.", "By Löwdin's projections in the DFT code, N's p orbital along the axis of Vzz holds 1.41 electrons, and the two across it 1.44 each on average. These counts move charge from anions to cations, so they compare only between sites with like neighbours, and to about 0.03 electron. In our tests an imbalance of under 0.2 electron followed the gradient poorly.", "At Y1 and Y2, a coarser mesh of k-points may change the gradient by up to a quarter, or by 0.04 × 10²¹ V/m² where it is small.", "The remaining notes are on the crystal's structure and ground state.", "The magnetic order is undecided, since no order with opposed spins was tried."]}, "run_times": {"this_property": ["r²SCAN single point with electric field gradients (10 atoms, 1,920 k-points, spin-polarised): 3.2 min on 16 vCPUs (Intel Xeon).", "r²SCAN single point with electric field gradients on a coarser k-mesh as a check (10 atoms, 960 k-points, spin-polarised): 75 s on 16 vCPUs (Intel Xeon).", "r²SCAN single point, 2 runs (10 atoms, 432 k-points, spin-polarised): 42 to 67 s each on 16 vCPUs (AMD EPYC).", "Together these used 1.7 vCPU-hours."]}}